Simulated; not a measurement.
{"material": "amorphous SiO₂/largely crystalline HfO₂ with an oxide layer of 50% Ge and 50% Ho", "family": "dipole layers between amorphous silica and largely crystalline hafnia", "design": {"dopant": "Ho", "codopant": "Ge", "share": 50}, "added_cations_1e14_per_cm2": {"Ge": 3.63, "Ho": 3.63}, "method": "Learned potentials made this structure. NEP89 quenched the two films, and PET-MAD relaxed them, and then, with every mass set to 25 u, melted the middle of the stack at 5000 K, held it at 3200 K for 4.5 ps, cooled it to 1400 K in 9 ps and then to 100 K, and relaxed it. r²SCAN in our DFT code at 500 eV (PAW, Γ point, dipole correction) then relaxed it for up to 12 steps, towards 0.12 eV/Å. Atoms tagged 0 stayed where the potentials put them, and those tagged 2 moved as one body. The undoped stacks' and crystalline oxides' values were calculated beforehand in our DFT code, with the same PAW files. A threshold shift is the vacuum step of a blank, which is the same stack with a layer of HfO₂, less this stack's. The learned potential is poor for open 4f shells, so it melted Y in place of Ho, and only the DFT relaxation tells the two apart. There Ho is trivalent, with its 4f electrons held in the core, so their levels are left out of the gap.", "check_against_measurements": "This method missed its check: for six elements, differences between mean shifts were 0.32 V off, where 0.25 was allowed and predicting no change gives 0.44. That supports a large change's direction, and not its size. The other quantities are unchecked. No measured shift was compared for Ge. No measured shift was compared for Ho.", "limits": "There is no silicon channel, gate metal or fixed charge, and the layer was put at the interface by hand. The potentials have no explicit long-range electrostatics. PET-MAD's energies favour large dipoles more than r²SCAN's do, so it probably exaggerates differences between layers. The slab's free faces can set its gap. The melt's height is fixed by an assumed volume for each oxide, which the added thickness mostly repeats.", "note": "This is one small glass. Its step scatters from glass to glass by 0.6 to 1.2 V, depending on the layer, so only the mean of many is a prediction. A state's shares are as our DFT code divides it among the atoms, and another division would give other shares.", "caution": "Some of these results are doubtful; see the notes after them.", "zero_of_the_shifts": "The blank only adds HfO₂ to HfO₂, which should shift nothing, yet its vacuum step lies 0.26 ± 0.05 V from that of the stack with no layer, for an unknown cause. So the zero of these shifts is unsure by about that much, and those from the blank were mostly more negative than the measured ones. This layer's mean shift is negative from the blank and positive from the stack with no layer, so the calculation doesn't show which way it moves a threshold.", "threshold_shift_of_all_cells_V": {"mean": -0.225, "standard_error": 0.069, "cells": 126, "mean_from_the_stack_with_no_layer": 0.033}, "r2SCAN": {"vacuum_step_hafnia_less_silica_eV": -0.577, "slab_gap_eV": 3.843, "highest_filled_state_shares": {"O": 0.95, "Si": 0.0, "Hf": 0.04, "Ge": 0.0, "Ho": 0.0}, "lowest_empty_state_shares": {"O": 0.56, "Si": 0.01, "Hf": 0.21, "Ge": 0.19, "Ho": 0.03}, "threshold_shift_V": -1.063, "largest_force_left_eV_per_angstrom": 0.117, "dopants": {"Ge": {"effective_coordination_number": 3.92, "oxygen_bond_angstrom": 1.749, "share_of_its_oxygens_on_Si": 0.07, "share_of_its_oxygens_on_Hf": 0.73}, "Ho": {"effective_coordination_number": 4.54, "oxygen_bond_angstrom": 2.196, "share_of_its_oxygens_on_Si": 0.37, "share_of_its_oxygens_on_Hf": 0.58}}, "Si_O_Si_bridges": 44, "oxygens_on_one_Si": 8, "O_O_bonds": 0}, "HSE06_on_that_structure": {"vacuum_step_hafnia_less_silica_eV": -0.614, "slab_gap_eV": 4.923}, "structure_from_the_learned_potentials": {"cell_angstrom": [10.5, 10.5, 29.0], "elements": "O O Si O Si O Si O O O O Si O Si O O Si O O O O O O Si O O O O Si O O O Si Si Si O O Si O O Si O Si O O Si Si O O Si O Si Si O Si Si O O O O O O O O O O O Si O O Si Si O O Hf Hf O O O Hf Hf O O O O Hf Hf O Hf O Hf Hf O O O O O O O Hf Hf O O O O O O O O O Hf Hf O O O Hf Hf O O Hf O Hf O O O O Hf O Hf Hf O Hf Hf O O O O O Hf O Hf O O O O O O Ge O Ho O Ge O O O Ho O O O Ho Ge O O Ge Ho O", "tags": "0000110011101101010100000011000010000101101100111010111101000110010010101112212211121221222121112122111121111221121212222122211122211222121212211111111111111111111111", "positions_angstrom": [[2.664, 7.051, 7.361], [5.564, 3.476, 7.833], [6.219, 0.589, 6.863], [2.446, 10.055, 8.773], [5.256, 4.236, 11.58], [8.289, 0.171, 10.46], [6.163, 3.412, 6.332], [1.375, 8.033, 5.329], [7.468, 10.075, 13.008], [6.725, 6.746, 9.955], [9.967, 10.316, 12.59], [8.824, 4.387, 7.15], [4.942, 5.796, 11.61], [4.53, 2.435, 13.942], [7.292, 1.156, 7.975], [0.951, 5.504, 10.881], [5.41, 6.345, 5.839], [4.093, 7.199, 9.636], [6.736, 7.254, 5.53], [0.55, 9.912, 10.31], [0.376, 8.959, 7.58], [8.032, 5.595, 7.83], [9.531, 3.603, 8.391], [0.558, 3.048, 8.413], [3.46, 4.846, 8.411], [6.916, 9.828, 6.128], [6.81, 4.001, 11.951], [5.812, 0.804, 10.284], [0.179, 8.973, 5.982], [4.008, 6.889, 5.145], [3.392, 2.081, 8.433], [5.607, 4.732, 5.515], [0.57, 3.973, 11.233], [7.649, 8.38, 6.32], [3.836, 6.4, 8.288], [9.908, 4.815, 6.01], [5.872, 1.86, 5.866], [0.558, 9.362, 11.832], [5.21, 6.528, 7.437], [1.325, 7.644, 9.567], [8.111, 3.194, 11.448], [7.77, 8.082, 7.931], [5.311, 7.087, 10.708], [9.327, 6.77, 9.732], [9.162, 8.438, 5.683], [3.307, 0.58, 7.81], [7.94, 6.802, 8.894], [1.904, 9.47, 12.77], [9.466, 4.056, 11.466], [0.934, 4.253, 5.904], [4.385, 3.739, 12.88], [4.21, 3.451, 8.697], [7.221, 1.153, 9.612], [4.03, 1.098, 13.221], [1.156, 9.146, 8.982], [8.506, 0.366, 12.066], [0.987, 2.714, 5.283], [4.684, 3.508, 10.266], [1.383, 4.032, 7.434], [1.86, 5.415, 5.271], [4.829, 0.07, 7.559], [0.992, 3.025, 9.97], [7.724, 2.65, 9.994], [2.594, 0.757, 6.356], [7.766, 3.491, 6.351], [8.427, 1.942, 12.434], [0.278, 0.039, 5.475], [2.464, 6.873, 5.741], [5.276, 8.354, 11.629], [0.528, 1.597, 7.664], [0.237, 6.888, 10.494], [1.073, 1.298, 6.134], [9.186, 9.672, 17.104], [1.578, 3.598, 18.23], [8.299, 5.797, 19.56], [2.385, 8.742, 23.435], [0.915, 8.746, 22.041], [6.488, 5.279, 19.125], [8.885, 8.754, 21.834], [2.387, 1.741, 23.434], [6.413, 2.752, 16.7], [9.99, 0.014, 20.178], [4.423, 2.678, 17.399], [1.239, 10.494, 23.855], [7.603, 10.152, 19.294], [2.386, 5.239, 23.432], [10.303, 3.492, 22.319], [7.812, 1.482, 16.27], [7.64, 5.244, 23.419], [3.684, 6.991, 23.804], [5.049, 6.993, 22.329], [4.8, 1.628, 19.232], [3.683, 10.492, 23.81], [6.831, 2.202, 18.857], [9.299, 4.693, 18.117], [0.803, 8.684, 18.773], [8.886, 1.743, 21.837], [4.718, 3.434, 20.213], [0.918, 5.241, 22.036], [5.047, 10.493, 22.331], [4.515, 5.404, 19.745], [10.098, 0.823, 15.118], [4.984, 10.3, 20.212], [3.901, 5.282, 17.908], [3.632, 8.747, 21.848], [8.694, 7.083, 17.821], [10.175, 6.839, 20.017], [1.278, 4.052, 15.26], [3.535, 8.657, 18.152], [6.161, 8.744, 22.035], [5.05, 3.492, 22.328], [2.869, 3.9, 16.746], [9.854, 3.205, 20.202], [6.163, 1.741, 22.042], [7.558, 7.713, 19.803], [10.304, 6.993, 22.317], [5.938, 8.807, 19.096], [8.936, 6.996, 23.787], [6.493, 10.491, 23.853], [7.638, 8.744, 23.42], [8.889, 5.245, 21.834], [2.489, 4.815, 13.87], [1.239, 3.493, 23.855], [8.934, 10.496, 23.797], [3.635, 1.74, 21.848], [3.147, 8.599, 15.447], [9.208, 8.831, 19.104], [0.348, 8.342, 14.769], [7.641, 1.742, 23.424], [10.301, 10.496, 22.322], [3.683, 3.488, 23.804], [7.26, 6.496, 16.597], [8.513, 1.418, 19.809], [6.163, 5.244, 22.034], [6.494, 3.496, 23.85], [1.242, 6.99, 23.85], [5.048, 7.292, 20.214], [8.934, 3.494, 23.79], [3.593, 7.046, 16.834], [3.635, 5.239, 21.848], [3.468, 10.378, 17.032], [0.917, 1.744, 22.039], [6.495, 6.995, 23.848], [5.661, 7.538, 17.317], [2.958, 0.696, 18.792], [7.7, 7.47, 15.034], [3.308, 2.985, 14.846], [10.417, 3.482, 18.566], [2.521, 6.77, 19.912], [2.558, 9.314, 19.998], [9.803, 1.818, 18.103], [1.928, 8.253, 14.159], [2.228, 0.994, 16.042], [1.653, 6.481, 17.272], [5.85, 2.335, 14.788], [1.368, 1.775, 14.343], [5.336, 0.165, 17.625], [3.57, 5.5, 15.466], [0.006, 7.831, 11.811], [5.424, 10.326, 12.112], [1.144, 6.938, 18.887], [2.246, 6.704, 13.43], [1.399, 3.519, 12.552], [9.345, 0.864, 16.668], [8.943, 9.132, 14.737], [6.904, 4.575, 16.303]]}, "structure_after_r2SCAN": {"cell_angstrom": [10.5, 10.5, 29.0], "elements": "O O Si O Si O Si O O O O Si O Si O O Si O O O O O O Si O O O O Si O O O Si Si Si O O Si O O Si O Si O O Si Si O O Si O Si Si O Si Si O O O O O O O O O O O Si O O Si Si O O Hf Hf O O O Hf Hf O O O O Hf Hf O Hf O Hf Hf O O O O O O O Hf Hf O O O O O O O O O Hf Hf O O O Hf Hf O O Hf O Hf O O O O Hf O Hf Hf O Hf Hf O O O O O Hf O Hf O O O O O O Ge O Ho O Ge O O O Ho O O O Ho Ge O O Ge Ho O", "tags": "0000110011101101010100000011000010000101101100111010111101000110010010101112212211121221222121112122111121111221121212222122211122211222121212211111111111111111111111", "positions_angstrom": [[2.664, 7.051, 7.361], [5.564, 3.476, 7.833], [6.219, 0.589, 6.863], [2.446, 10.055, 8.773], [5.005, 4.216, 11.653], [8.323, 0.298, 10.464], [6.163, 3.412, 6.332], [1.375, 8.033, 5.329], [7.499, 10.077, 12.955], [6.672, 6.684, 9.937], [10.046, 10.61, 12.538], [8.824, 4.387, 7.15], [4.824, 5.789, 11.595], [4.053, 2.373, 13.829], [7.292, 1.156, 7.975], [0.78, 5.534, 10.973], [5.41, 6.345, 5.839], [4.074, 7.227, 9.622], [6.736, 7.254, 5.53], [0.555, 9.964, 10.297], [0.376, 8.959, 7.58], [8.032, 5.595, 7.83], [9.531, 3.603, 8.391], [0.558, 3.048, 8.413], [3.46, 4.846, 8.411], [6.916, 9.828, 6.128], [6.536, 3.902, 12.094], [5.785, 0.68, 10.214], [0.179, 8.973, 5.982], [4.008, 6.889, 5.145], [3.392, 2.081, 8.433], [5.607, 4.732, 5.515], [0.278, 4.004, 11.196], [7.649, 8.38, 6.32], [3.836, 6.4, 8.288], [9.908, 4.815, 6.01], [5.872, 1.86, 5.866], [0.479, 9.45, 11.829], [5.21, 6.528, 7.437], [1.278, 7.656, 9.608], [7.867, 3.25, 11.465], [7.77, 8.082, 7.931], [5.275, 7.061, 10.711], [9.274, 6.795, 9.715], [9.162, 8.438, 5.683], [3.307, 0.58, 7.81], [7.895, 6.794, 8.891], [1.737, 9.344, 12.863], [9.165, 4.187, 11.315], [0.934, 4.253, 5.904], [3.984, 3.775, 12.867], [4.21, 3.451, 8.697], [7.175, 1.159, 9.604], [3.992, 1.066, 12.938], [1.148, 9.154, 8.992], [8.509, 0.47, 12.075], [0.987, 2.714, 5.283], [4.59, 3.478, 10.285], [1.383, 4.032, 7.434], [1.86, 5.415, 5.271], [4.829, 0.07, 7.559], [0.895, 3.079, 9.989], [7.491, 2.699, 10.009], [2.594, 0.757, 6.356], [7.766, 3.491, 6.351], [8.328, 2.036, 12.459], [0.278, 0.039, 5.475], [2.464, 6.873, 5.741], [5.318, 8.311, 11.649], [0.528, 1.597, 7.664], [0.143, 6.945, 10.523], [1.073, 1.298, 6.134], [8.419, 9.448, 17.128], [0.75, 3.293, 18.208], [7.392, 5.542, 19.606], [1.445, 8.47, 23.504], [-0.025, 8.473, 22.11], [5.595, 4.944, 19.228], [7.946, 8.481, 21.903], [1.447, 1.468, 23.503], [5.72, 2.665, 16.82], [9.081, -0.249, 20.255], [3.76, 2.422, 17.46], [0.3, 10.221, 23.924], [6.723, 9.887, 19.301], [1.446, 4.966, 23.501], [9.363, 3.219, 22.388], [6.968, 1.237, 16.333], [6.7, 4.971, 23.488], [2.744, 6.719, 23.874], [4.109, 6.72, 22.398], [3.993, 1.362, 19.298], [2.743, 10.219, 23.879], [6.001, 1.95, 18.944], [8.541, 4.487, 18.239], [-0.088, 8.481, 18.866], [7.946, 1.47, 21.906], [3.81, 3.137, 20.282], [-0.022, 4.969, 22.105], [4.107, 10.22, 22.4], [3.617, 5.101, 19.817], [9.387, 0.664, 15.244], [4.089, 10.024, 20.278], [2.924, 4.944, 18.02], [2.692, 8.474, 21.918], [7.822, 6.872, 17.848], [9.26, 6.612, 20.086], [0.621, 3.769, 15.225], [2.699, 8.416, 18.228], [5.222, 8.471, 22.104], [4.11, 3.219, 22.398], [2.094, 3.39, 16.737], [9.027, 2.906, 20.277], [5.224, 1.468, 22.111], [6.655, 7.436, 19.838], [9.365, 6.72, 22.386], [5.017, 8.525, 19.139], [7.997, 6.723, 23.856], [5.554, 10.218, 23.922], [6.699, 8.472, 23.49], [7.95, 4.972, 21.903], [1.942, 4.628, 13.917], [0.299, 3.22, 23.924], [7.995, 10.223, 23.866], [2.696, 1.467, 21.917], [2.436, 8.415, 15.595], [8.306, 8.581, 19.173], [-0.212, 8.286, 14.599], [6.701, 1.469, 23.494], [9.361, 10.223, 22.391], [2.744, 3.216, 23.874], [6.451, 6.408, 16.548], [7.665, 1.161, 19.881], [5.224, 4.971, 22.104], [5.554, 3.224, 23.919], [0.302, 6.718, 23.919], [4.131, 7.011, 20.264], [7.994, 3.222, 23.859], [2.701, 6.724, 16.986], [2.696, 4.966, 21.917], [2.621, 10.167, 17.082], [-0.022, 1.471, 22.109], [5.556, 6.722, 23.917], [4.803, 7.256, 17.377], [2.119, 0.454, 18.841], [6.974, 7.42, 15.015], [2.655, 2.696, 14.575], [9.613, 3.228, 18.656], [1.613, 6.546, 19.943], [1.71, 9.05, 20.038], [8.936, 1.595, 18.174], [1.422, 8.11, 14.163], [1.574, 1.176, 16.195], [0.737, 6.359, 17.312], [5.199, 2.422, 14.906], [0.553, 1.725, 14.376], [4.456, -0.158, 17.682], [2.858, 5.153, 15.612], [-0.193, 7.964, 11.76], [5.44, 10.295, 12.073], [0.219, 6.727, 18.947], [1.757, 6.54, 13.515], [0.869, 3.404, 12.571], [8.511, 0.653, 16.735], [8.368, 8.954, 14.824], [6.269, 4.471, 16.403]]}, "notes_on_the_results": {"known_limit": "Where our DFT code holds a lanthanide's 4f shell in the core, it uses pslibrary's PAW files with an added f projector. That projector was set by agreement with VASP, so a repeat in VASP isn't wholly independent. "}, "run_times": ["melt and quench of 2 cells with the learned potential PET-MAD, 64 runs (166 atoms): 2,345 to 5,804 s each on 4 vCPUs (AMD EPYC, Intel Xeon).", "r²SCAN relaxation in our DFT code, 127 runs (166 atoms): 104 to 1,293 s each on 16 vCPUs (AMD EPYC, Intel Xeon).", "HSE06 single point in our DFT code, 4 runs (166 atoms): 643 to 992 s each on 16 vCPUs (AMD EPYC)."]}